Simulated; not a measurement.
{"title": "Dissociative adsorption, on bare Pd(111): H₂ dissociates at a bond to H", "sort": "dissociative adsorption", "process": "Steps of this sort occur in chemical vapour and atomic layer deposition. These molecules and this surface are one of many combinations that were calculated for comparison, and need not be a working process.", "equation": "H₂ → H* + H*", "notation": "A star marks what is bound to the surface.", "surface": "bare Pd(111)", "molecules": ["H₂, hydrogen"], "series": [{"series": "on several surfaces: H₂ dissociates at a bond to H", "what_changes": "the surface", "here": "bare Pd(111)"}, {"series": "on bare Pd(111): HY dissociates at a bond to H", "what_changes": "the molecule HY", "here": "H₂"}], "method": {"slab": "The slab was cut from the bulk crystal, with 4 atomic layers. The lowest 2 are held at the bulk's places. The cell has r²SCAN+rVV10's own lattice constants. For this record DFT relaxed all but the 32 held atoms of the slab's 64 (Pd₆₄), in a periodic cell of 11.00 by 11.00 Å at 120° (1.05 nm²) that is 22.5 Å high.", "dft": "Plane-wave PAW DFT in our DFT code, with a cutoff of 510 eV (around which the plane waves fade out), a 3×3 mesh of k-points shifted from Γ by 0.5 and 0.5 of a step, Gaussian smearing of 0.2 eV and a dipole correction. Each gas is one molecule in a box, at the same cutoff. Structures were converged on r²SCAN+rVV10's own forces, to 0.03 eV/Å unless a doubt says otherwise, by our optimiser, in which a learned potential only chooses the next point. Each energy is then a single point with a search for lower electronic states, magnetic ones included. That search keeps the metal's magnetic order.", "search": "Paths were searched with the potential PET-MAD (PET-MAD-S 1.6, learned from r²SCAN without spin), with D3(BJ) added. From 2 choices of reacting atoms it relaxed 209 poses with the bonds half made, tried to climb from 21 of them to saddles, and drove the bonds from 20 other starts, and found 30 paths, repeats included. The choices were of these sorts: over one Pd atom; with the molecule's H brought to a Pd atom bonded to nine Pd, and its H to a Pd atom bonded to nine Pd. A second learned potential made 147 further searches for saddles and relaxed 200 poses of the adsorbed gas. 8 of the lowest paths were then tried in DFT. The record gives one that runs downhill from the gas if there is one, and otherwise the lowest, preferring those without side reactions. Each saddle has a negative curvature in DFT, and was followed down on both sides. A lower path, or another reaction altogether, may exist. Any barrier between the gas and the path's start wasn't searched for in DFT.", "zero_point_terms": "They are harmonic, from the vibrations of 4 atoms at and around the reacting bonds, with all the others held. Each is for r²SCAN+rVV10's own states, and needn't suit a method whose value is between others."}, "known_errors": ["This sort of step missed our check against measurements. Against 10 barriers from the gas to the dissociation of H₂, CH₄ and NH₃ on elemental metals, derived from experiments, r²SCAN+rVV10 was off by 0.34 eV on average (55% of their mean size), and too low in 9. Of 24 differences over 0.3 eV between those cases, r²SCAN+rVV10 had the right sign in 24, and was off by 0.26 eV (35%) on average. Most of the references are for a rigid face, where ours relaxes. That of H₂ on Ru is on the way in from the gas, where ours is a later saddle. No precursor was checked.", "In 97 random steps of this kind, searched with one potential, a second search with twice the tries found a path more than 0.1 eV lower, or one with no barrier, in 16, where barriers averaged 0.9 eV. Three slower ones hadn't ended, and neither search can find a mechanism that wasn't among its routes.", "On our structures, mostly of non-metals, VASP's single points repeated 133 of r²SCAN+rVV10's barriers to 0.008 eV on average (1% of their mean size), and 159 reaction energies to 0.012 eV (1%). A finer k-mesh moved such values by under 0.01 eV on average (under 1%), and by 0.17 eV at most.", "Energies are electronic ones, extrapolated to no smearing, with no zero-point, thermal or entropy terms and no spin–orbit coupling. They hold for this slab and coverage, and the slab's size wasn't varied for this case."], "doubts": ["Some of these results are doubtful; see the notes after them."], "reacting_bonds": {"site_and_mechanism": "with the molecule's H brought to a Pd atom bonded to nine Pd, and its H to a Pd atom bonded to nine Pd", "bonds_to_break": ["H66–H65"], "pairs_that_the_search_drew_together": ["H66–Pd53", "H65–Pd52"]}, "outcome": "One saddle was found on the path.", "values": [{"quantity": "barrier", "definition": "The energy of the saddle less that of the path's start.", "eV": {"r²SCAN+rVV10": 0.04, "rev-vdW-DF2": 0.03, "RPBE": 0.05}, "agreement": "The slab's 2 methods with dispersion span 0.01 eV.", "zero_point_term_to_add_eV": {"r²SCAN+rVV10": -0.06}}, {"quantity": "saddle's energy from the gas", "definition": "The energy of the saddle less that of the reactants apart. It's negative where the saddle lies below the gas's level.", "eV": {"r²SCAN+rVV10": -0.32, "rev-vdW-DF2": -0.2, "RPBE": 0.09}, "zero_point_term_to_add_eV": {"r²SCAN+rVV10": 0.02}}, {"quantity": "reverse barrier", "definition": "The energy of the saddle less that of the path's end.", "eV": {"r²SCAN+rVV10": 0.89, "rev-vdW-DF2": 0.86, "RPBE": 0.84}, "agreement": "The slab's 2 methods with dispersion span 0.03 eV, or 3% of r²SCAN+rVV10's value.", "zero_point_term_to_add_eV": {"r²SCAN+rVV10": -0.04}}, {"quantity": "largest rise", "definition": "Each method's own largest rise from one state to a later one, between the reactants and the products, among the states that it calculated. In r²SCAN+rVV10 it's from the path's start to the saddle.", "eV": {"r²SCAN+rVV10": 0.04, "rev-vdW-DF2": 0.03, "RPBE": 0.09}, "agreement": "The slab's 2 methods with dispersion span 0.01 eV.", "zero_point_term_to_add_eV": {"r²SCAN+rVV10": -0.06}}, {"quantity": "adsorption energy", "definition": "The energy of the path's start less that of the reactants apart. It's negative where the gas binds, before it reacts. Only places near the reacting sites were searched.", "eV": {"r²SCAN+rVV10": -0.36, "rev-vdW-DF2": -0.24, "RPBE": 0.04}, "zero_point_term_to_add_eV": {"r²SCAN+rVV10": 0.08}}, {"quantity": "reaction energy", "definition": "The energy of the path's end less that of the reactants apart. It's negative where the step releases energy. The product is the minimum in which this path ends, and may not be the lowest.", "eV": {"r²SCAN+rVV10": -1.22, "rev-vdW-DF2": -1.06, "RPBE": -0.75}, "zero_point_term_to_add_eV": {"r²SCAN+rVV10": 0.06}}, {"quantity": "reaction energy to the lowest product found", "definition": "The same equation's energy, to the lowest product of a separate search over sites and conformers, which a learned potential proposed and DFT relaxed. No path to that product was calculated. This case's series take this value. Its route or site, before it relaxed: over one Pd atom. In it H65 is bonded to Pd49, Pd52 and Pd53; H66 is bonded to Pd57, Pd56 and Pd53.", "eV": {"r²SCAN+rVV10": -1.27, "rev-vdW-DF2": -1.12, "RPBE": -0.8}}], "rate_constants": {"about": "log₁₀ of rates in s⁻¹ over one saddle at one site, by harmonic transition-state theory. Each takes its method's energies, and r²SCAN+rVV10's quantum vibrations of the atoms that the zero-point terms cover, with those under 50 cm⁻¹ raised to that. The spread is that of the methods with dispersion. It isn't the whole error, since tunnelling, other paths, anharmonic motion and the other atoms' entropy are left out. None is given where a barrier is too low for the theory, or from a molecule that the method binds by under 3kT. They haven't been checked against measurements, and aren't rates of growth or etching.", "tables": [{"of": "Backwards from the path's end over the saddle.", "rates": [{"celsius": 100, "log10_per_second": {"r²SCAN+rVV10": 1.7, "rev-vdW-DF2": 2.2, "RPBE": 2.5}, "spread_in_decades": 0.5}, {"celsius": 200, "log10_per_second": {"r²SCAN+rVV10": 4.3, "rev-vdW-DF2": 4.7, "RPBE": 4.9}, "spread_in_decades": 0.4}, {"celsius": 300, "log10_per_second": {"r²SCAN+rVV10": 6.0, "rev-vdW-DF2": 6.3, "RPBE": 6.5}, "spread_in_decades": 0.3}, {"celsius": 400, "log10_per_second": {"r²SCAN+rVV10": 7.2, "rev-vdW-DF2": 7.5, "RPBE": 7.6}, "spread_in_decades": 0.3}]}]}, "notes": ["In the potential, 13 of the 30 paths that were found reached the product with no saddle.", "In rev-vdW-DF2 the atoms' moments differ much from r²SCAN+rVV10's in the surface before the step, the path's start, the saddle and the path's end.", "In RPBE the atoms' moments differ much from r²SCAN+rVV10's in the surface before the step, the path's start, the saddle and the path's end."], "states": {"about": "All of these are r²SCAN+rVV10's, unless a key names another method. An atom's number is its place in the cell, and a bonded neighbour is any atom within about 1.3 times the sum of the covalent radii, which at a saddle can be a mere contact. Energies count from the surface before the step, with any arriving gas far away. An imaginary wavenumber is from DFT's curvature along a direction that the optimiser's model gave, so its size is a lower limit. Stiff vibrations are the harmonic ones above 1300 cm⁻¹, of the atoms around the reacting bonds alone. Atoms' moments are Hirshfeld's. Where a molecule has no bound empty level, its LUMO is a state of its box. A d band's centre is taken from 10 eV below the Fermi level to 5 eV above. The dipole is the whole cell's, and is positive where its positive end is on top.", "in_order": [{"state": "the surface before the step", "is": "a minimum", "bonded_neighbours_Å": {"Pd52": "9 Pd at 2.75 to 2.76", "Pd53": "9 Pd at 2.75 to 2.76"}, "bader_charges_e": {"Pd52": -0.04, "Pd53": -0.04}, "moments_muB": {"cell": 25.02, "Pd52": 0.33, "Pd53": 0.33}, "work_function_eV": 5.27, "d_band_centres_from_the_fermi_level_eV": {"Pd52": -1.93, "Pd53": -1.94}, "cell's_moment_by_method_muB": {"r²SCAN+rVV10": 25.0, "rev-vdW-DF2": 0.0, "RPBE": 0.0}, "dipole_e_Å": 0.0}, {"state": "the arriving gas", "is": "a molecule of H₂", "lengths_Å": {"H66–H65": 0.74}, "stiff_vibrations_per_cm": [4432], "bonded_neighbours_Å": {"H65": "H66 0.74", "H66": "H65 0.74"}, "bader_charges_e": {"H65": 0.0, "H66": 0.0}, "homo_lumo_gap_eV": {"r²SCAN+rVV10": 10.91}}, {"state": "the path's start", "is": "a minimum", "energy_eV": -0.36, "lengths_Å": {"H66–H65": 0.85, "H66–Pd53": 1.73, "H65–Pd52": 3.12}, "stiff_vibrations_per_cm": [1435, 2920], "bonded_neighbours_Å": {"Pd52": "9 Pd at 2.73 to 2.78", "Pd53": "H65 1.73, H66 1.73, 9 Pd at 2.78 to 2.82", "H65": "H66 0.85, Pd53 1.73", "H66": "H65 0.85, Pd53 1.73"}, "bader_charges_e": {"Pd52": -0.04, "Pd53": 0.02, "H65": 0.02, "H66": 0.02, "sum over the atoms from the gas": 0.04}, "moments_muB": {"cell": 24.77, "Pd52": 0.33, "Pd53": 0.18, "H65": 0.01, "H66": 0.01}, "work_function_eV": 5.08, "dipole_e_Å": 0.11, "other_bonds_since_the_reactants": "Pd53–H65 formed"}, {"state": "the saddle", "is": "a saddle", "energy_eV": -0.32, "lengths_Å": {"H66–H65": 0.96, "H66–Pd53": 1.65, "H65–Pd52": 2.07}, "imaginary_wavenumber_per_cm": 191, "stiff_vibrations_per_cm": [1512, 2059], "bonded_neighbours_Å": {"Pd52": "9 Pd at 2.73 to 2.79", "Pd53": "H66 1.65, H65 1.72, 9 Pd at 2.76 to 2.83", "H65": "H66 0.96, Pd53 1.72", "H66": "H65 0.96, Pd53 1.65"}, "bader_charges_e": {"Pd52": -0.04, "Pd53": 0.03, "H65": 0.02, "H66": 0.0, "sum over the atoms from the gas": 0.02}, "moments_muB": {"cell": 24.42, "Pd52": 0.25, "Pd53": 0.13, "H65": 0.0, "H66": 0.0}, "work_function_eV": 5.15, "dipole_e_Å": 0.07}, {"state": "the path's end", "is": "a minimum", "energy_eV": -1.22, "lengths_Å": {"H66–H65": 3.29, "H66–Pd53": 1.8, "H65–Pd52": 1.78}, "bonded_neighbours_Å": {"Pd52": "H65 1.78, 9 Pd at 2.72 to 2.80", "Pd53": "H66 1.80, H65 1.81, 9 Pd at 2.77 to 2.82", "H65": "Pd52 1.78, Pd49 1.79, Pd53 1.81", "H66": "Pd58 1.78, Pd57 1.79, Pd53 1.80"}, "bader_charges_e": {"Pd52": 0.01, "Pd53": 0.05, "H65": -0.11, "H66": -0.1, "sum over the atoms from the gas": -0.21}, "moments_muB": {"cell": 23.5, "Pd52": 0.19, "Pd53": 0.13, "H65": 0.0, "H66": 0.0}, "work_function_eV": 5.33, "dipole_e_Å": -0.04, "other_bonds_since_the_reactants": "Pd49–H65, Pd53–H65, Pd57–H66 and Pd58–H66 formed"}]}, "structures": {"about": "Positions in Å of the reacting groups and the atoms that hold them, with the vacuum along +z. The slab is periodic in its plane, so two bonded atoms may be printed a cell apart. The minima and saddles are r²SCAN+rVV10's.", "the path's start": "Pd49 -0.02 6.35 12.73; Pd52 1.37 3.95 12.72; Pd53 2.76 6.35 12.82; Pd57 5.53 6.35 12.73; Pd58 4.14 8.76 12.72; H65 2.32 6.33 14.50; H66 3.18 6.32 14.51", "the saddle": "Pd49 -0.02 6.37 12.72; Pd52 1.38 3.96 12.77; Pd53 2.79 6.36 12.81; Pd57 5.54 6.36 12.73; Pd58 4.15 8.76 12.73; H65 2.07 5.43 14.06; H66 2.60 6.14 14.43", "the path's end": "Pd49 -0.02 6.36 12.76; Pd52 1.38 3.94 12.76; Pd53 2.76 6.35 12.82; Pd57 5.54 6.34 12.77; Pd58 4.14 8.76 12.77; H65 1.33 5.52 13.57; H66 4.18 7.18 13.58"}, "notes_on_the_results": {"doubts": ["r²SCAN+rVV10 makes this slab magnetic, which is probably an artefact of the functional, and an adsorbate that quenches its moments pays for that."]}, "run_times": ["search for the step's paths with the learned potential PET-MAD and D3(BJ) (66 atoms): 1,125 s on 16 vCPUs (Intel Xeon).", "first guesses at the step's saddles with the learned potential PET-MAD and D3(BJ) (66 atoms): 193 s on 16 vCPUs (AMD EPYC).", "searches for saddles and their ends with a learned potential, and not DFT, 3 runs (66 atoms): 7 to 33 s each on one shared H100.", "turning groups about their bonds, with no energies: 2 s on 4 vCPUs (AMD EPYC).", "relaxations with a learned potential, and not DFT, 2 runs (66 atoms): 8 to 29 s each on one shared H100.", "checks of the proposed structures with the learned potential PET-MAD and D3(BJ), 2 runs (66 atoms): 42 to 46 s each on 8 vCPUs (AMD EPYC, Intel Xeon).", "r²SCAN+rVV10 relaxation in our DFT code, with the learned potential PET-MAD choosing the steps, 8 runs (64 to 66 atoms): 327 to 1,295 s each on 16 vCPUs (AMD EPYC, Intel Xeon).", "r²SCAN+rVV10 single point in our DFT code, with a search for lower electronic states, 11 runs (64 to 66 atoms): 364 to 1,238 s each on 16 vCPUs (AMD EPYC, AMD EPYC 9755, Intel Xeon, Intel Xeon 6975P-C).", "r²SCAN+rVV10 relaxation of a molecule in our DFT code, with the learned potential PET-MAD choosing the steps (2 atoms): 11 s on 8 vCPUs (AMD EPYC).", "r²SCAN+rVV10 single point of a molecule in our DFT code, with a search for lower electronic states (2 atoms): 13 s on 8 vCPUs (AMD EPYC).", "r²SCAN+rVV10 search for saddles and their ends in our DFT code, with the learned potential PET-MAD choosing the steps (66 atoms): 7,402 s on 16 vCPUs (AMD EPYC).", "search for the lowest product with the learned potential PET-MAD and D3(BJ) (66 atoms): 228 s on 16 vCPUs (AMD EPYC).", "rev-vdW-DF2 single point in our DFT code, with a search for lower electronic states, 2 runs (64 to 66 atoms): 165 to 238 s each on 16 vCPUs (AMD EPYC).", "RPBE single point in our DFT code, with a search for lower electronic states, 2 runs (64 to 66 atoms): 376 to 650 s each on 16 vCPUs (Intel Xeon).", "rev-vdW-DF2 single point of a molecule in our DFT code, with a search for lower electronic states (2 atoms): 9 s on 8 vCPUs (AMD EPYC).", "RPBE single point of a molecule in our DFT code, with a search for lower electronic states (2 atoms): 5 s on 8 vCPUs (AMD EPYC).", "rev-vdW-DF2 single points on 3 structures in our DFT code, with a search for lower electronic states (66 atoms): 1,612 s on 16 vCPUs (Intel Xeon).", "RPBE single points on 3 structures in our DFT code, with a search for lower electronic states (66 atoms): 929 s on 16 vCPUs (AMD EPYC).", "r²SCAN+rVV10 force constants by finite differences in our DFT code, 4 runs (64 to 66 atoms): 625 to 4,351 s each on 16 vCPUs (AMD EPYC, Intel Xeon).", "r²SCAN+rVV10 force constants by finite differences in our DFT code (2 atoms): 19 s on 8 vCPUs (AMD EPYC)."]}